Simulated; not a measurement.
{"formula": "CuScSnS4", "space_group": "Imma", "property": "electric field gradients and quadrupole couplings", "method": {"name": "r²SCAN", "program": "dft", "known_error": "In our tests on 74 crystals, 83 quadrupole couplings of various elements lay typically 10% from the measured ones, and within 25% four times in five, though small ones can be far off."}, "notes": ["The gradients are for atoms at rest. Vzz is the tensor's principal value of largest size. A coupling is the size of eQVzz/h, for the isotope's tabulated quadrupole moment Q (Stone, IAEA, INDC(NDS)-0833, 2021). A site's number counts its element's sites in the structure's order.", "Spin–orbit coupling is left out, which can move the gradients at and beside Sn. In our tests it moved some heavy elements' by next to nothing, and Bi's in Bi₂Se₃ by over half.", "The remaining notes are on the crystal's structure and ground state.", "r²SCAN puts Cu's and Ag's filled d levels too high, so such a compound's gap is typically 0.6 to 1.1 eV too narrow, and can close."], "structure": {"cell": {"a": 7.334, "b": 7.448, "c": 10.45}, "sites": [["Cu", "4e", 0, 0.25, 0.6342], ["Sc", "4c", 0.25, 0.25, 0.25], ["Sn", "4a", 0, 0, 0], ["S", "8h", 0, 0.0084, 0.2461], ["S", "8i", 0.2463, 0.25, 0.0006]], "relaxed_in": "r²SCAN", "starting_structure": "a calculated one from the Alexandria database"}, "values": {"sites": {"Cu": {"Vzz_1e21_V_per_m2": -1.55, "asymmetry": 0.32, "Vzz_axis": "along a", "isotope": "63Cu", "quadrupole_coupling_size_MHz": 8.23, "highest_NQR_line_MHz": 4.18}, "Sc": {"Vzz_1e21_V_per_m2": 1.23, "asymmetry": 0.57, "isotope": "45Sc", "quadrupole_coupling_size_MHz": 6.54, "highest_NQR_line_MHz": 1.35}, "Sn": {"Vzz_1e21_V_per_m2": -2.49, "asymmetry": 0.4}, "S1": {"Vzz_1e21_V_per_m2": 8.12, "asymmetry": 0.59, "isotope": "33S", "quadrupole_coupling_size_MHz": 13.6, "highest_NQR_line_MHz": 7.19}, "S2": {"Vzz_1e21_V_per_m2": -8.35, "asymmetry": 0.25, "isotope": "33S", "quadrupole_coupling_size_MHz": 14.0, "highest_NQR_line_MHz": 7.08}}}, "ground_state": {"method": "r²SCAN", "program": "dft", "energy_above_hull_meV_per_atom": 3, "magnetic_order": "none"}, "notes_on_the_results": {"notes": ["By Löwdin's projections, Cu's d orbitals hold 9.76 electrons, and dxy + dx²−y² − (dxz + dyz)/2 − dz² is −0.05, with z along the axis of Vzz. These counts move charge from anions to cations, so they compare only between sites with like neighbours, and to about 0.03 electron. A positive imbalance makes Vzz more positive, but uneven p orbitals, which aren't counted, often outweigh it."]}, "run_times": {"this_property": ["r²SCAN single point with electric field gradients (14 atoms, 5×5×5 k-mesh): 19 s on 4 vCPUs (AMD EPYC).", "r²SCAN single point (14 atoms, 5×5×5 k-mesh): 21 s on 4 vCPUs (AMD EPYC).", "Together these used 2.7 vCPU-minutes."]}}